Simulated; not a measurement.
{"formula": "MgFeTeO6", "space_group": "P312", "property": "piezoelectric response", "method": {"name": "r²SCAN+U (U = 2.5 eV on Fe), from the Berry phases and stresses of strained cells, the Born charges and the vibrations at Γ, at 0 K, with those charges from Berry phases, and with the electronic permittivity in HSE06, in its magnetic order and averaged over that order's domains", "program": "dft", "known_error": "In our tests of r²SCAN on three crystals like wurtzite, d₃₃ was 2 to 20% from the measured one, and a soft crystal's coefficients, or those whose electrons' and atoms' parts largely cancel, can be much further off; none of those tests was on a magnet."}, "notes": ["Perturbation theory here doesn't take r²SCAN with spin, so the electronic permittivity, on which k² and g rest in part, is HSE06's. In our tests HSE06's electronic permittivity was 5% below the measured one in MnO, and 7 to 25% below PBEsol+U's in four oxides.", "The coefficients are the independent ones of one structural domain, in Voigt's notation, with x along a and y in the plane of a and b. e is for a held strain, and d for a free crystal. Both change sign in the inverted crystal.", "The values leave out spin–orbit coupling.", "The remaining notes are on the crystal's structure and ground state.", "In our tests on oxides, the gap in r²SCAN with a U missed measured ones by 0.5 eV on average, and was about as often too wide as too narrow.", "r²SCAN+U can choose the wrong magnetic order, or give one to a crystal that really has none."], "caution": "The crystal's structure or ground state is in some doubt; see the notes after the results.", "structure": {"cell": {"a": 5.022, "c": 4.543}, "sites": [["Mg", "1a", 0, 0, 0], ["Fe", "1d", "1/3", "2/3", 0.5], ["Te", "1f", "2/3", "1/3", 0.5], ["O", "6l", -0.0023, 0.3539, 0.7313]], "relaxed_in": "r²SCAN+U (U = 2.5 eV on Fe)", "starting_structure": "a guess, made by putting other elements into a structure that a learned potential had relaxed, and scaling its cell"}, "values": {"largest_longitudinal_e_C_per_m2": 0.43, "largest_longitudinal_d_pC_per_N": 3.1, "largest_shear_d_pC_per_N": 6.7, "size_of_hydrostatic_d_pC_per_N": 0.0, "largest_longitudinal_g_mV_m_per_N": 23.6, "largest_thickness_coupling_k2_percent": 0.5, "largest_shear_thickness_coupling_k2_percent": 2.2, "largest_clamped_film_e31f_C_per_m2": 0.68, "largest_harvesting_figure_GPa": 3.5, "e_C_per_m2": {"e14": 0.16, "e22": -0.43}, "d_pC_per_N": {"d14": 3.5, "d22": -3.1}, "elastic_constants_GPa": {"C11": 264, "C12": 129, "C13": 58.5, "C33": 155, "C44": 45.2, "C15": -0.6}}, "ground_state": {"method": "r²SCAN+U", "program": "dft", "energy_above_hull_meV_per_atom": 101, "magnetic_order": "antiferromagnetic"}, "notes_on_the_results": {"notes": ["The longitudinal e is largest in size along the lattice's [1 −1 0], at −0.43 C/m². Of that, −0.01 comes from the electrons with the atoms held, and −0.42 from the atoms' shifts, which follow the vibration at 307 cm⁻¹ (78% O and 18% Te, by kinetic energy).", "A plate's most nearly longitudinal thickness vibration has a coupling k² of up to 0.5%, with the plate's normal along the lattice's [1 −1 0]. Along it, the static permittivity with the cell held is 14.7, and the stiffness against stretching is 264 GPa. A shear thickness vibration's k² is up to 2.2%, with the normal along (x, y, z) = (0.96, 0.00, 0.28). Its motion is along (x, y, z) = (0.00, 1.00, 0.00), with an e of 0.44 C/m² in size and a stiffness at zero field of 66.0 GPa. The static permittivity along that normal is 14.2.", "In a film that its substrate holds in the plane, the transverse coefficient e₃₁,f, which is the charge on its faces for a stretch in the plane, is up to 0.68 C/m² in size, with the film's normal along the lattice's [1 −1 0]. With that normal, e₃₁,f is +0.68 C/m² for a stretch along (x, y, z) = (0.48, 0.83, 0.27), against +0.05 for one across that. Of the +0.68, +0.10 comes from the electrons with the atoms held, and +0.58 from the atoms' shifts, to which the vibration at 307 cm⁻¹ (78% O and 18% Te, by kinetic energy) gives +0.60. The harvesting figure e₃₁,f²/ε is up to 3.5 GPa, with the normal along the lattice's [1 −1 0], where the film's relative permittivity is 14.8.", "In size, the largest longitudinal d is 3.1 pC/N, along the lattice's [1 −1 0]. The largest voltage coefficient g of a plate with electrodes on its faces, which is d over the free crystal's permittivity, both along its normal, is 23.6 mV m/N, along the lattice's [1 −1 0]. The largest shear coefficient of any cut is 6.7 pC/N in size, with the field along (x, y, z) = (0.97, 0.00, 0.25), and the shear in a plane that contains the field. The crystal isn't polar, so an equal pressure on all sides gives no polarisation.", "For comparison, the crystal was relaxed again and calculated wholly in PBEsol, with a U of 3.5 eV on Fe. Its volume there is 0.3% larger. Its gap on the k-mesh is then 0.62 eV. That gives a largest longitudinal e of 0.93 C/m² and d of 14.7 pC/N. That relaxation, and any run in PBEsol with phonons or Berry phases, count in this record's times, but not in its values.", "The remaining notes are on the crystal's structure and ground state.", "In its magnetic order, a distortion strains the crystal by up to 2.6% and shifts atoms by up to 0.07 Å, which is averaged out in the structure that is given."]}, "run_times": {"this_property": ["r²SCAN+U finite-difference Γ-point phonons with their ground state (18 atoms, 180 k-points, spin-polarised): 11 min on 16 vCPUs (Intel Xeon).", "r²SCAN+U single point with Berry-phase polarisation, 37 runs (18 atoms, spin-polarised): from 23 s (441 k-points) to 1.8 min (288 k-points) on 16 vCPUs, summing to 38 min.", "HSE06 single point (18 atoms, 45 k-points, spin-polarised): 6.6 min on 16 vCPUs (Intel Xeon).", "HSE06 DFPT permittivity and Born charges with their ground state (18 atoms, 45 k-points, further k-points of its own for the field's response, spin-polarised): 9.1 min on 32 vCPUs (Intel Xeon).", "PBEsol+U single point, 4 runs (18 atoms, spin-polarised): from 11 s (30 k-points, light settings) to 15 s (45 k-points) on 4 vCPUs (Intel Xeon), summing to 52 s.", "PBEsol+U single point, 2 runs (18 atoms, spin-polarised): 12 s (240 k-points) and 25 s (180 k-points) on 16 vCPUs.", "PBEsol+U search for the lowest filling of the orbitals, 2 runs (18 atoms, 18 k-points, spin-polarised, light settings): 16 to 27 s each on 4 vCPUs (Intel Xeon).", "PBEsol+U relaxation (18 atoms, 96 k-points, spin-polarised, 8 steps): 26 s on 16 vCPUs (Intel Xeon).", "PBEsol+U single point with band energies, 3 runs (18 atoms, 180 k-points, spin-polarised): from 12 s (bands at 22 k-points) to 35 s (bands at 199 k-points) on 16 vCPUs, summing to 63 s.", "PBEsol+U DFPT Γ-point phonons, permittivity and Born charges with their ground state (18 atoms, 180 k-points, further k-points of its own for the field's response, spin-polarised): 3.4 min on 16 vCPUs (Intel Xeon).", "PBEsol+U single point with Berry-phase polarisation, 9 runs (18 atoms, 441 k-points, spin-polarised): 27 to 75 s each on 16 vCPUs, summing to 6.4 min.", "Together these used 23 vCPU-hours."]}}